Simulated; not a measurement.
{"formula": "FrNb(AsO4)2", "space_group": "C2/m", "property": "relaxed structure and formation energy", "method": {"name": "r²SCAN", "program": "dft", "known_error": "On oxides and halides in our tests, it missed measured formation enthalpies by 0.07 eV per atom and volumes by 1% on average."}, "notes": ["A learned potential took the relaxation's first steps, and DFT finished it. No distortion of lower symmetry was looked for, except any that an order of spins or orbitals brings, so the crystal may be unstable against one.", "The values with spin–orbit coupling rest on a further run, with no atom moved. All the others leave it out.", "The hull is built from a list of measured and predicted phases of these elements, in the same method. Most of those were relaxed by a learned potential and then loosely by DFT, which in a few left the potential's cell as it was.", "A label such as O1 counts that element's sites, in the structure's order.", "Our list of phases has no other structure of this formula, so none was compared.", "Nearly all the compounds of Fr from which the hull is built are copies of like elements' compounds, so a missing competing phase is likelier than usual.", "Francium has no stable isotope, so this crystal is radioactive.", "In a wide-gap oxide of Ti, V, Nb, Ta, Mo or W, the gap in r²SCAN is typically 0 to 15% below the measured edge of absorption, by our tests."], "structure": {"cell": {"a": 8.841, "b": 5.482, "c": 9.164, "beta": 94.56}, "sites": [["Fr", "2a", 0, 0, 0], ["Nb", "2c", 0, 0, 0.5], ["As", "4i", 0.3649, 0, 0.6886], ["O", "4i", 0.2168, 0, 0.5571], ["O", "4i", 0.3189, 0, 0.857], ["O", "8j", 0.0278, 0.2531, 0.3502]], "relaxed_in": "r²SCAN", "before_relaxation": {"source": "a guess, made by putting other elements into another crystal's structure, with its cell estimated from like compounds, by learned potentials and a fit to DFT's volumes", "space_group": "C2/m", "cell": {"a": 8.905, "b": 5.502, "c": 8.952, "beta": 94.47}, "sites": [["Fr", "2a", 0, 0, 0], ["Nb", "2c", 0, 0, 0.5], ["As", "4i", 0.3633, 0, 0.6933], ["O", "4i", 0.2173, 0, 0.5558], ["O", "4i", 0.315, 0, 0.8661], ["O", "8j", 0.0278, 0.2529, 0.3454]]}}, "values": {"formation_energy_eV_per_atom": -1.931, "energy_above_hull_meV_per_atom": 0, "band_gap_eV": 3.12, "gap_is_direct": true, "least_direct_gap_eV": 3.12, "density_g_per_cm3": 4.45, "volume_Å3_per_atom": 18.45, "magnetic_order": "none", "formation_energy_with_spin_orbit_eV_per_atom": -1.93, "band_gap_with_spin_orbit_eV": 3.09, "least_direct_gap_with_spin_orbit_eV": 3.09, "dimensions_of_bonding": 3, "is_polar": false, "nearest_neighbours_Å": {"As–O": 1.63, "Nb–O": 1.95, "Fr–O": 3.2}, "neighbours": {"Fr": "10 O (2 at 3.20, 4 at 3.39 and 4 at 3.49 Å)", "Nb": "6 O (2 at 1.95 and 4 at 1.98 Å) [NbO₆ octahedron]", "As": "4 O (1 at 1.63 and 3 at 1.71 Å) [AsO₄ tetrahedron, angles 105 to 116°]", "O1": "1 As at 1.71 Å and 1 Nb at 1.95 Å (As–O–Nb 151°)", "O2": "1 As at 1.63 Å and 3 Fr (1 at 3.20 and 2 at 3.39 Å)", "O3": "1 As at 1.71 Å, 1 Nb at 1.98 Å (As–O–Nb 143°) and 1 Fr at 3.49 Å"}, "lowest_mixture_of_other_formulas": [{"formula": "FrAs3O8", "space_group": "C2/c", "share_of_atoms": 0.6, "formation_energy_eV_per_atom": -1.439, "structure_is_by_analogy": true}, {"formula": "Fr2Nb4O11", "space_group": "Pnna", "share_of_atoms": 0.283, "formation_energy_eV_per_atom": -2.831, "structure_is_by_analogy": true}, {"formula": "NbO(AsO4)", "space_group": "P4/n", "share_of_atoms": 0.117, "formation_energy_eV_per_atom": -2.112, "structure_is_from": "OQMD"}], "energy_above_that_mixture_meV_per_atom": -19}, "notes_on_the_results": {"notes": ["Through its 6 O, Nb shares corners with 6 As. Through its 4 O, As shares corners with 3 Nb. That count leaves out Fr.", "The formation energy is relative to bcc Fr (a calculated form, as the solid has never been made), bcc Nb, black As (not its usual form) and O₂ molecules.", "The relaxed crystal is itself among the listed phases, one built by analogy with a form of CsNbAs₂O₈.", "No moments survive from a start with parallel spins.", "The band gap is direct, at the zone-boundary point k = (1, 0, −0.5). Here k is in the reciprocal axes of the conventional cell."]}, "run_times": {"relaxation_and_ground_state": ["The learned potential PET-MAD, first guess at the structure, which DFT may not use (12 atoms): 14 s on 4 vCPUs (AMD EPYC).", "r²SCAN single point, 3 runs (12 atoms): from 9 s (30 k-points) to 34 s (50 k-points, spin-polarised) on 4 vCPUs (AMD EPYC), summing to 66 s.", "r²SCAN relaxation (12 atoms, 50 k-points, 6 steps): 53 s on 4 vCPUs (Intel Xeon).", "r²SCAN single point with band energies (12 atoms, 50 k-points, bands at 79 k-points): 9 s on 16 vCPUs (AMD EPYC).", "r²SCAN single point with band energies (12 atoms, 50 k-points, bands at 5 k-points): 18 s on 4 vCPUs (Intel Xeon).", "r²SCAN+SOC single point with band energies (12 atoms, 30 k-points, bands at 11 k-points): 15 s on 16 vCPUs (AMD EPYC).", "Together these used 16 vCPU-minutes."]}}